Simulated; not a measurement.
{"formula": "Li2Cr3WO8", "space_group": "Cc", "property": "magnetic ordering temperature, exchange couplings and magnons", "method": {"name": "r²SCAN+U (U = 1 eV on Cr and 3 eV on W) fit to collinear orders' energies, with a classical Monte Carlo", "program": "The DFT code and UppASD 6.0.2", "known_error": "On oxides and fluorides with a U it was mostly too low, and came within a quarter of the measured ordering temperature for 7 of 9 in our first test but only 1 of 11 in a second, where it gave 0.1 to 2 times the measured one, and it was far too high for a ferromagnetic iodide."}, "notes": ["These values belong to the calculated collinear order, which may well not be the real one, and another order would have others.", "The couplings are from the energies of collinear orders, with the relaxed crystal held. 22 runs were made, in cells of up to 56 atoms. The k-meshes have 16 to 32 points.", "The Curie–Weiss temperature is much rougher than an ordering temperature, and can have the wrong sign where couplings compete.", "A coupling's neighbours are the number of such pairs that an atom of its first site has, on average.", "With a U the couplings and magnons may still be too strong. Classical spins order too low, which can hide that in the temperature.", "An element's sites are numbered as they come in the structure.", "The values leave out spin–orbit coupling.", "The remaining notes are on the crystal's structure and ground state.", "The gap in r²SCAN+U may be too narrow, but a U on Mo or W can also open a gap in a crystal that is really a metal.", "The magnetic orders were compared without spin–orbit coupling, which is strong on W, and can change which is lowest.", "r²SCAN+U can choose the wrong magnetic order, or give one to a crystal that really has none.", "With a U, an order of the d orbitals can distort a crystal far more than it really does."], "caution": "Some of these results are doubtful; see the notes after them.", "structure": {"cell": {"a": 5.82, "b": 10.148, "c": 9.522, "beta": 90.56}, "sites": [["Li", "4a", 0, 0.0016, 0], ["Li", "4a", 0.0001, 0.3335, 0.4107], ["Cr", "4a", 0.0042, 0.1702, 0.7216], ["Cr", "4a", 0.2466, 0.4146, 0.7221], ["Cr", "4a", 0.2558, 0.0835, 0.2205], ["W", "4a", 0.0007, 0.3342, 0.9954], ["O", "4a", 0.0009, 0.4822, 0.8497], ["O", "4a", 0.0016, 0.0013, 0.8162], ["O", "4a", 0.2237, 0.2611, 0.8478], ["O", "4a", 0.2435, 0.413, 0.101], ["O", "4a", 0.2458, 0.084, 0.6029], ["O", "4a", 0.2832, 0.2382, 0.3531], ["O", "4a", 0.4978, 0.3344, 0.6032], ["O", "4a", 0.4998, 0.1669, 0.1137]], "relaxed_in": "r²SCAN+U (U = 1 eV on Cr and 3 eV on W)", "starting_structure": "a calculated one from the Materials Project"}, "values": {"curie_temperature_K": null, "mean_field_temperature_K": null, "curie_weiss_temperature_K": -84, "model_keeps_the_order": null, "magnon_bandwidth_meV": null, "mean_spins_with_what_they_induce_μB": {"Cr2": 3.0, "Cr1": 3.0, "Cr3": 3.0, "W": 1.0}, "chief_couplings": [{"pair": "Cr2–Cr1", "distance_Å": 2.85, "neighbours": 1, "spins": "parallel", "J_meV": -15.6}, {"pair": "Cr2–Cr1", "distance_Å": 3.0, "neighbours": 1, "spins": "parallel", "J_meV": 3.3}, {"pair": "Cr2–Cr3", "distance_Å": 2.86, "neighbours": 1, "spins": "opposed", "J_meV": -15.6}, {"pair": "Cr1–Cr3", "distance_Å": 2.89, "neighbours": 1, "spins": "opposed", "J_meV": -13.3}, {"pair": "Cr3–W", "distance_Å": 3.08, "neighbours": 1, "spins": "opposed", "J_meV": -6.3}, {"pair": "Cr3–W", "distance_Å": 3.62, "neighbours": 1, "spins": "opposed", "J_meV": -1.8}, {"pair": "Cr3–W", "distance_Å": 3.63, "neighbours": 1, "spins": "opposed", "J_meV": -4.4}, {"pair": "Cr2–W", "distance_Å": 3.09, "neighbours": 1, "spins": "parallel", "J_meV": 10.0}, {"pair": "Cr2–W", "distance_Å": 3.64, "neighbours": 1, "spins": "parallel", "J_meV": 13.3}, {"pair": "Cr1–W", "distance_Å": 3.09, "neighbours": 1, "spins": "parallel", "J_meV": -4.2}, {"pair": "Cr1–W", "distance_Å": 3.62, "neighbours": 1, "spins": "parallel", "J_meV": 15.7}]}, "ground_state": {"method": "r²SCAN+U", "program": "dft", "energy_above_hull_meV_per_atom": 19, "magnetic_order": "ferrimagnetic", "kind_of_order_is_decided_in_this_method": false}, "notes_on_the_results": {"notes": ["They are fitted to E = −Σ J e·e over pairs of unit vectors, so a positive J favours parallel spins. There are 16 couplings, out to 5.0 Å, which take in those of longer bonds. Of the couplings, 5 are too small to tell from none, and taken as none. The fit has no separate term for 3 bonds within that reach, the shortest at 5.04 Å, so their couplings are either missing or taken in by others. The fit misses the energies by 0.60 meV per spin, where those energies span 32 meV per spin. So large a misfit could hide weak couplings that matter, so the results are rough.", "All of one atom's couplings add up to: Cr2 +26.6, Cr1 +12.5, Cr3 +41.4, W +47.3 meV. In such a sum each counts as positive where it favours this order. In the model, parallel spins lie 21 meV per spin above this order, with the structure held.", "Cooled in UppASD, the model ends in a spiral or canted state, 0.31 meV per spin below this order. That gain is 1.9% of the cooled state's energy. In that state the Cr2–Cr1 pairs at 2.85 Å that are parallel in this order have a mean cosine of +0.36, and the Cr1–Cr3 pairs at 2.89 Å that are opposed in this order have a mean cosine of −0.71. The gain is under twice what the fit misses its own energies by, so it doesn't show which state is really lower.", "In a classical Monte Carlo (UppASD) the cooled state orders at 56 K, against 139 K in mean field. Since that state isn't the collinear order that was calculated, neither of its temperatures is given as a value. In a ferrimagnet the Curie–Weiss temperature describes only the susceptibility far above the transition, and says little about the transition itself.", "With the same couplings, quantum spins that all had one S would have mean-field and Curie–Weiss temperatures (S + 1)/S times as large as these classical ones. But the model's moments differ in size, and if the real spins do too, no such factor holds.", "The remaining notes are on the crystal's structure and ground state.", "The crystal's relaxation began in space group P6_3mc with 28 atoms in the primitive cell, and didn't keep that symmetry.", "The lowest calculated mixture of competing phases rests on the fitted energy of W, with which that metal's compounds are usually off by 0.1 eV for each of its atoms, and seldom by over 0.3. Alloys and other metal-rich compounds of W are left out in r²SCAN+U, and one of them might lower the mixture.", "The magnetic order is undecided, since the lowest states are too close to rank with confidence.", "The gap depends on the order: in r²SCAN+U and on the same k-points, another state, with opposed spins and no net moment, has a gap that is 0.30 eV wider."]}, "run_times": {"this_property": ["r²SCAN+U single point, 6 runs (28 atoms, 32 k-points, spin-polarised): 30 to 77 s each on 4 vCPUs (Intel Xeon), summing to 6.0 min.", "r²SCAN+U single point, 16 runs (spin-polarised): from 19 s to 49 s (both of those: 56 atoms, 16 k-points) on 16 vCPUs (Intel Xeon), summing to 7.7 min.", "UppASD, classical Heisenberg Monte Carlo temperature scan with the model's ground state (8 spins and 22 couplings per cell, supercells of some thousands of spins): 17 s on 16 vCPUs (Intel Xeon).", "Together these used 2.5 vCPU-hours."]}}